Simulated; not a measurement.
{"formula": "YbAs", "space_group": "Fm-3m", "property": "the elastic constants, and the bulk, shear and Young's moduli", "method": {"name": "small strains, starting from the crystal as relaxed in vdW-DF3-opt2", "program": "VASP 6.6.1", "run_in": "vdW-DF3-opt2", "as_run": ["VASP strained the relaxed crystal, in vdW-DF3-opt2."], "in_general": "The cell is strained slightly along each independent direction, its atoms are relaxed, and the elastic constants are read from the stresses, in the ground state's own method and magnetic order. The moduli are Hill's means for a dense polycrystal at 0 K. They say how a perfect crystal gives at first, and nothing of when it yields or breaks. Our DFT code, VASP or ABINIT gives the forces and stresses, and our own scripts fit the constants to them. Outside our DFT code they also relax the atoms, and they correct VASP's stress for its cutoff."}, "notes": ["VASP strained the relaxed crystal, in vdW-DF3-opt2."], "caution": "Some of these results are doubtful; see the notes after them.", "values": {"bulk_modulus_in_GPa": 63, "shear_modulus_in_GPa": 33, "Young's_modulus_in_GPa": 84}, "structure": {"cell": {"a": 5.749}, "sites": [["Yb", "4a", 0, 0, 0], ["As", "4b", 0.5, 0.5, 0.5]], "relaxed_in": "vdW-DF3-opt2", "starting_structure": "a measured one from the Crystallography Open Database"}, "notes_on_the_results": {"notes": ["Elastic constants in GPa (atoms relaxed under strains of about 2%): C₁₁ = 160, C₁₂ = 14.9, C₄₄ = 17.9.", "A polycrystal, by Hill's mean: bulk modulus 63.2 GPa, shear modulus 32.7 GPa, Young's modulus 83.6 GPa, Poisson's ratio 0.28. The crystal is so anisotropic that the mean is only a rough guide, since Reuss's and Voigt's bounds put the shear modulus between 25.6 and 39.7 GPa."]}, "run_times": {"this_calculation": ["The learned potential PET-OMat, finite-difference Hessian to precondition DFT's relaxation, 2 runs (2 atoms): 1 s each on 4 vCPUs (Intel Xeon).", "VASP, vdW-DF3-opt2 relaxation in a fixed cell for the elastic constants, 2 runs (2 atoms, 20×20×20 k-mesh, 1 step): 3.5 to 4.3 min each on 16 vCPUs.", "Together these used 2.1 vCPU-hours."]}}